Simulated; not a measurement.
{"formula": "Na3NdTm2Se6", "space_group": "C2/m", "property": "band gap", "method": {"name": "HSE06, without phonons or spin–orbit coupling", "program": "our DFT code", "known_error": "In our tests on six semiconductors with 4f electrons in the core, HSE06's gap was narrower than the measured one, mostly an edge of absorption, by 0.35 eV on average and by up to 0.6."}, "notes": ["Real 4f levels can lie within the gap, and absorb light below it.", "Coordinates of k are in the reciprocal axes of the conventional cell.", "The remaining notes are on the crystal's structure and ground state.", "Nd and Tm are calculated as trivalent, with their 4f electrons held in the core, so those moments and levels are left out. Their PAW files are pslibrary's, regenerated with an added f projector that was set by agreement with VASP.", "Tm's empty 4f level may really lie below the conduction band, and narrow the gap."], "values": {"band_gap_eV": 2.62, "gap_type": "indirect", "valence_top_at": "Γ", "conduction_bottom_at": "zone-boundary point k = (0.5, 0.5, −0.5)", "least_direct_gap_eV": 3.12, "least_direct_gap_at": "zone-boundary point k = (0.5, 0.5, −0.5)"}, "structure": {"cell": {"a": 7.13, "b": 12.352, "c": 7.267, "beta": 109.14}, "sites": [["Na", "2a", 0, 0, 0], ["Na", "4g", 0, 0.3357, 0], ["Nd", "2d", 0, 0.5, 0.5], ["Tm", "4h", 0, 0.167, 0.5], ["Se", "4i", 0.2327, 0, 0.7333], ["Se", "8j", 0.2503, 0.3275, 0.7328]], "relaxed_in": "r²SCAN+rVV10", "starting_structure": "a calculated one from the Alexandria database"}, "ground_state": {"method": "r²SCAN+rVV10", "program": "our DFT code", "energy_above_hull_meV_per_atom": 6, "band_gap_eV": 2.17, "magnetic_order_without_4f_moments": "none"}, "run_times": {"this_property": ["Our DFT code, HSE06 single point with band energies (12 atoms, 36 k-points, bands at 3 k-points): 2.1 min on 16 vCPUs (Intel Xeon)."]}}